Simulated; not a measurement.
{"material": "Cmcm LaRh(010) on Fm-3m LaSe(100)", "family": "joints between two conductors", "design": {"substrate": "LaSe", "film": "LaRh", "fit": 1}, "method": "One abrupt interface between two stoichiometric slabs in vacuum, at 0 K, with the film strained to the substrate. Indices are on the axes of each space group's standard setting. Each crystal was relaxed beforehand in r²SCAN+rVV10 in VASP. The learned potential PET-MAD ranked its faces and endings, and with D3 chose the arrangement, and but for magnetic metals and some other magnets set the film's thinning and inner displacements and each slab's far face, which DFT holds as they are. r²SCAN+rVV10 in our DFT code (PAW, 480 eV, dipole correction) relaxed up to 6 Å on each side of the interface, and the same atoms of each slab alone, for up to three pairs of endings. The values are those of the pair with the highest work of separation less the cost of its two cuts, which is the potential's less what the bare slabs gain in DFT.", "check_against_measurements": {"summary": "The works were compared with published values for 30 pairs. The 6 pairs of solid elements, whose values rest on estimated surface energies, were 0.27 J/m² off (root mean square), but the 24 of a metal on a carbide, nitride or boride, mostly measured as liquid drops and then raised by 28% (the median by which the solid metals' calculated surface energies exceed their liquids' measured surface tensions), were 1.3 J/m² too high on average, and their differences hardly beat predicting none (1.15 against 1.26 J/m²). The work functions of 41 faces, nearly all of elements, were 0.31 eV off, and 0.11 eV too low on average. Works between other compounds, and the distance, are unchecked. About a fifth of the library was added after this comparison: most of its magnets, ordered alloys and semimetals, every crystal of over 24 atoms, and those with Pr, Nd or a noble gas.", "properties": {"work of separation": {"bar": "missed, with an error in a change of 1.18 J/m², against a bar of 0.45 and 1.44 for predicting no change", "least_change_taken_as_resolved": "1.45 J/m²"}, "contact potential": {"bar": "missed, with an error in a change of 0.41 eV, against a bar of 0.30 and 0.82 for predicting no change", "least_change_taken_as_resolved": "0.45 eV"}}}, "warnings": ["Nothing tests how far the two crystals would react in time, or whether this interface could be grown. Other faces, endings or oxygen contents can give very different values."], "substrate": {"formula": "LaSe", "space_group": "Fm-3m", "lattice_lengths_A": [6.083, 6.083, 6.083], "face": "(100)", "cells_in_the_ending": 1, "outer_planes_before_relaxing": "LaSe, LaSe at 3.0 Å", "on_the_relaxed_bare_face": "each element's outermost atom lies at a depth of 0.0 Å for Se and 0.3 Å for La", "bare_work_function_eV": 2.29}, "film": {"formula": "LaRh", "space_group": "Cmcm", "lattice_lengths_A": [3.966, 11.513, 4.098], "face": "(010)", "cells_in_the_ending": 1, "outer_planes_before_relaxing": "La, Rh at 0.6 Å, Rh at 2.6 Å", "on_the_relaxed_bare_face": "each element's outermost atom lies at a depth of 0.0 Å for La and 0.7 Å for Rh", "note": "The lattice lengths are the unstrained crystal's, and the bare levels the strained film's.", "bare_work_function_eV": 2.77}, "fit": "9 cells of LaRh(010) on 8 of LaSe(100), with [001] along [001], in 148.0 Å² and 136 atoms; the film is strained by +2.3% and −1.0% in the plane and −0.7% along its normal", "values": {"work_of_separation_J_per_m2": 0.92, "shortest_distance_across_A": 2.58, "contact_potential_eV": 0.48}, "standard_errors": {}, "definitions": {"work_of_separation_J_per_m2": "The energy to part the interface into two relaxed slabs, with the film still strained.", "shortest_distance_across_A": "The shortest distance between an atom of the substrate and one of the film.", "contact_potential_eV": "The film's work function less the substrate's, on the bare faces that join."}, "search": ["the learned potential PET-MAD, with D3's dispersion, relaxed 32 placings, and has a work of separation of 0.99 J/m² for this one", "LaSe ends, before relaxing and in one cell of its face, in LaSe, LaSe at 3.0 Å", "LaRh ends, before relaxing and in one cell of its face, in La, Rh at 0.6 Å, Rh at 2.6 Å"], "other_endings": [], "bonding": "shortest distance across 2.58 Å (Rh–Se, the film's atom first); contacts within 1.17 times their covalent radii and 0.7 Å of both atoms' shortest: Rh–Se 0.7 per nm² at 2.58 Å, La–Se 5.4 per nm² at 3.07–3.52 Å, Rh–La 6.1 per nm² at 3.12–3.83 Å, La–La 6.8 per nm² at 3.35–3.86 Å", "structure": {"cell_A": [[8.603, 8.603, 0.0], [-8.603, 8.603, 0.0], [0.0, 0.0, 34.56]], "symbols": "La Se La Se La Se La Se La Se La Se La Se La Se La Se La Se La Se La Se La Se La Se La Se La Se La Se La Se La Se La Se La Se La Se La Se La Se La Se La Se La Se La Se La Se La Se La Se La Se La Rh Rh La La Rh Rh La La Rh Rh La La Rh Rh La La Rh Rh La La Rh Rh La La Rh Rh La La Rh Rh La La Rh Rh La La Rh Rh La La Rh Rh La La Rh Rh La La Rh Rh La La Rh Rh La La Rh Rh La La Rh Rh La La Rh Rh La La Rh Rh La", "substrate_atoms": 64, "positions_from_the_learned_potential_A": [[-2.15, 6.46, 7.18], [-4.3, 4.31, 6.89], [-4.3, 4.3, 10.04], [-2.15, 6.46, 10.08], [-2.16, 6.45, 13.09], [4.3, 12.9, 13.15], [-4.23, 4.36, 16.26], [-2.14, 6.45, 16.22], [-2.15, 10.76, 7.18], [-4.3, 8.61, 6.89], [-4.3, 8.61, 10.04], [-2.15, 10.76, 10.08], [-2.15, 10.76, 13.02], [-4.3, 8.6, 13.11], [-4.33, 8.69, 16.11], [-2.13, 10.73, 16.0], [2.15, 2.16, 7.18], [-0.0, 0.01, 6.89], [-0.0, 0.0, 10.04], [2.15, 2.15, 10.08], [-6.45, 10.75, 13.01], [-0.0, 17.2, 13.12], [-8.57, 8.62, 16.15], [-6.47, 10.73, 15.97], [2.15, 6.46, 7.18], [-0.0, 4.31, 6.89], [-0.0, 4.3, 10.04], [2.15, 6.46, 10.08], [2.16, 6.45, 13.02], [-0.01, 4.31, 13.11], [0.1, 4.28, 16.11], [2.14, 6.48, 16.0], [2.15, 10.76, 7.18], [-0.0, 8.61, 6.89], [-0.0, 8.61, 10.04], [2.15, 10.76, 10.08], [2.15, 10.75, 13.11], [0.0, 8.61, 13.16], [-0.01, 8.59, 16.29], [2.19, 10.78, 16.33], [-6.45, 6.46, 7.18], [-0.0, 12.91, 6.89], [-0.0, 12.91, 10.04], [-6.45, 6.46, 10.08], [2.16, 15.05, 13.08], [0.01, 12.9, 13.14], [-0.11, 12.9, 16.2], [2.15, 14.99, 16.17], [6.45, 6.46, 7.18], [4.3, 4.31, 6.89], [4.3, 4.3, 10.04], [6.45, 6.46, 10.08], [-2.15, 15.05, 13.06], [-4.3, 12.91, 13.08], [-4.35, 12.85, 16.03], [-2.13, 15.07, 16.08], [-2.15, 2.16, 7.18], [4.3, 8.61, 6.89], [4.3, 8.61, 10.04], [-2.15, 2.15, 10.08], [-2.15, 2.16, 13.08], [4.3, 8.61, 13.14], [4.31, 8.49, 16.2], [6.41, 10.75, 16.19], [-1.13, 13.23, 27.67], [1.75, 13.23, 27.09], [6.04, 6.07, 25.1], [0.3, 14.67, 24.57], [6.08, 6.11, 22.23], [0.33, 14.7, 21.57], [-1.02, 13.22, 19.45], [1.77, 13.36, 19.17], [-6.86, 7.49, 27.67], [-3.99, 7.49, 27.09], [0.3, 0.34, 25.1], [-5.43, 8.94, 24.57], [0.32, 0.35, 22.07], [-5.38, 8.86, 21.59], [-7.02, 7.69, 19.52], [-3.88, 7.38, 19.24], [-3.99, 10.36, 27.67], [-1.12, 10.36, 27.09], [3.17, 3.2, 25.1], [-2.57, 11.8, 24.57], [3.08, 3.12, 22.18], [-2.68, 11.84, 21.58], [-4.09, 10.2, 19.44], [-1.4, 10.5, 19.04], [1.74, 10.36, 27.67], [4.62, 10.36, 27.09], [0.3, 11.81, 25.1], [3.17, 11.8, 24.57], [0.22, 11.84, 22.11], [2.81, 11.45, 21.13], [1.33, 9.97, 18.64], [4.65, 10.4, 19.18], [-3.99, 4.63, 27.67], [-1.12, 4.62, 27.09], [-5.43, 6.07, 25.1], [-2.57, 6.07, 24.57], [-5.45, 6.05, 22.16], [-2.5, 6.14, 21.47], [-4.08, 4.54, 19.47], [-1.26, 4.74, 19.22], [-1.13, 7.49, 27.67], [1.75, 7.49, 27.09], [-2.56, 8.94, 25.1], [0.3, 8.94, 24.57], [-2.52, 8.98, 22.12], [0.7, 9.33, 21.27], [-0.82, 7.8, 19.57], [1.88, 7.22, 19.04], [4.61, 7.49, 27.67], [7.49, 7.49, 27.09], [3.17, 8.94, 25.1], [6.04, 8.94, 24.57], [3.2, 8.86, 22.12], [6.06, 8.97, 21.56], [4.59, 7.62, 19.44], [7.34, 7.35, 19.11], [-1.13, 1.76, 27.67], [1.75, 1.75, 27.09], [-2.56, 3.2, 25.1], [0.3, 3.2, 24.57], [-2.59, 3.18, 22.16], [0.21, 3.24, 21.57], [-0.91, 1.56, 19.51], [1.81, 1.82, 19.01], [1.74, 4.63, 27.67], [4.62, 4.62, 27.09], [0.3, 6.07, 25.1], [3.17, 6.07, 24.57], [0.34, 6.12, 22.12], [3.21, 5.95, 21.58], [1.57, 4.54, 19.43], [4.64, 4.67, 19.4]], "relaxed_positions_A": [[-2.15, 6.46, 7.18], [-4.3, 4.31, 6.89], [-4.3, 4.3, 10.04], [-2.15, 6.46, 10.08], [-2.16, 6.44, 13.1], [4.3, 12.9, 13.13], [-4.28, 4.33, 16.24], [-2.18, 6.43, 16.2], [-2.15, 10.76, 7.18], [-4.3, 8.61, 6.89], [-4.3, 8.61, 10.04], [-2.15, 10.76, 10.08], [-2.15, 10.75, 13.02], [-4.31, 8.6, 13.12], [-4.38, 8.68, 16.15], [-2.15, 10.72, 16.02], [2.15, 2.16, 7.18], [-0.0, 0.01, 6.89], [-0.0, 0.0, 10.04], [2.15, 2.15, 10.08], [-6.46, 10.75, 13.02], [-0.01, 17.2, 13.12], [-8.57, 8.64, 16.14], [-6.47, 10.74, 16.0], [2.15, 6.46, 7.18], [-0.0, 4.31, 6.89], [-0.0, 4.3, 10.04], [2.15, 6.46, 10.08], [2.14, 6.45, 13.03], [-0.01, 4.3, 13.12], [0.08, 4.23, 16.16], [2.12, 6.46, 16.02], [2.15, 10.76, 7.18], [-0.0, 8.61, 6.89], [-0.0, 8.61, 10.04], [2.15, 10.76, 10.08], [2.15, 10.75, 13.13], [-0.0, 8.6, 13.17], [-0.03, 8.58, 16.31], [2.17, 10.77, 16.41], [-6.45, 6.46, 7.18], [-0.0, 12.91, 6.89], [-0.0, 12.91, 10.04], [-6.45, 6.46, 10.08], [2.14, 15.04, 13.08], [-0.01, 12.89, 13.14], [-0.11, 12.9, 16.21], [2.13, 14.98, 16.14], [6.45, 6.46, 7.18], [4.3, 4.31, 6.89], [4.3, 4.3, 10.04], [6.45, 6.46, 10.08], [-2.15, 15.06, 13.05], [-4.31, 12.9, 13.11], [-4.36, 12.85, 16.08], [-2.14, 15.07, 16.08], [-2.15, 2.16, 7.18], [4.3, 8.61, 6.89], [4.3, 8.61, 10.04], [-2.15, 2.15, 10.08], [-2.17, 2.15, 13.08], [4.29, 8.59, 13.14], [4.3, 8.49, 16.21], [6.37, 10.74, 16.15], [-1.11, 13.24, 27.79], [1.77, 13.24, 27.21], [6.06, 6.08, 25.22], [0.32, 14.68, 24.69], [6.1, 6.13, 22.27], [0.36, 14.73, 21.6], [-0.98, 13.25, 19.47], [1.77, 13.37, 19.1], [-6.84, 7.5, 27.79], [-3.97, 7.5, 27.21], [0.32, 0.35, 25.22], [-5.42, 8.95, 24.69], [0.33, 0.36, 22.13], [-5.4, 8.89, 21.6], [-6.9, 7.65, 19.45], [-3.81, 7.37, 19.18], [-3.98, 10.37, 27.79], [-1.1, 10.37, 27.21], [3.19, 3.21, 25.22], [-2.55, 11.82, 24.69], [3.11, 3.14, 22.24], [-2.65, 11.84, 21.62], [-4.08, 10.2, 19.48], [-1.42, 10.51, 19.06], [1.76, 10.37, 27.79], [4.64, 10.37, 27.21], [0.32, 11.82, 25.22], [3.19, 11.82, 24.69], [0.26, 11.85, 22.14], [2.84, 11.47, 21.19], [1.36, 9.99, 18.72], [4.73, 10.39, 19.1], [-3.98, 4.64, 27.79], [-1.1, 4.63, 27.21], [-5.41, 6.08, 25.22], [-2.55, 6.08, 24.69], [-5.44, 6.08, 22.18], [-2.51, 6.12, 21.54], [-4.09, 4.53, 19.5], [-1.25, 4.82, 19.17], [-1.11, 7.5, 27.79], [1.77, 7.5, 27.21], [-2.55, 8.95, 25.22], [0.32, 8.95, 24.69], [-2.52, 8.97, 22.19], [0.64, 9.27, 21.39], [-0.8, 7.82, 19.59], [1.88, 7.2, 19.06], [4.63, 7.5, 27.79], [7.5, 7.5, 27.21], [3.19, 8.95, 25.22], [6.05, 8.95, 24.69], [3.22, 8.89, 22.14], [6.1, 8.99, 21.59], [4.63, 7.65, 19.47], [7.39, 7.4, 19.1], [-1.11, 1.77, 27.79], [1.77, 1.77, 27.21], [-2.55, 3.21, 25.22], [0.32, 3.21, 24.69], [-2.55, 3.18, 22.18], [0.26, 3.23, 21.6], [-0.95, 1.71, 19.44], [1.78, 1.8, 19.04], [1.76, 4.64, 27.79], [4.64, 4.63, 27.21], [0.32, 6.08, 25.22], [3.19, 6.08, 24.69], [0.34, 6.11, 22.18], [3.21, 5.98, 21.62], [1.56, 4.54, 19.47], [4.64, 4.66, 19.41]], "largest_force_eV_per_A": 0.036}, "run_times": ["structure search with the learned potential PET-MAD and D3 (136 atoms): 241 s on 16 vCPUs (AMD EPYC).", "r²SCAN+rVV10 relaxation of a slab in our DFT code, 3 runs (64 to 136 atoms): 39 to 723 s each on 16 vCPUs (AMD EPYC).", "r²SCAN+rVV10 single point of a slab in our DFT code (136 atoms): 608 s on 60 vCPUs (Intel Xeon).", "r²SCAN+rVV10 single point of a slab in our DFT code, 2 runs (64 to 72 atoms): 58 to 167 s each on 16 vCPUs (AMD EPYC)."]}